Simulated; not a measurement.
{"series": "A free film of a compound in the phase polar orthorhombic (Pca2₁) with (111) faces, 6 layers of cations thick, at its crystal's own lattice, with 1 × (OH⁻ added on the polarisation's positive face and H⁺ added on its negative one) in the cell, doped with 1 × (1 La for the host's cation and 1 interstitial H) in the cell", "what_changes": "the compound", "about": "These values are gathered from the members' own records, and the series may have further members that aren't given here. A pair of members is compared in the methods that have both. The methods disagree on it if two put it in opposite orders, each by more than any stated margin, and it's otherwise too close to tell if one is within that margin. Signs are counted likewise. A percentage is null where the mean size is within the margin. Agreement between methods doesn't show that they're right.", "quantities": [{"quantity": "the segregation energy from the middle to the top layer, in eV for each atom of the first-named dopant", "methods_and_checks": ["Single points, in VASP unless another code is named, on r²SCAN+rVV10 structures that the learned potential PET-MAD searched, at 0 K with static nuclei. One-shot HSE06 is HSE06's energy and levels on r²SCAN+rVV10's orbitals, without self-consistency. Each member is in the lowest form that was found to keep its phase and its dopants' depth, and their sites in those needn't be alike. r²SCAN+rVV10's segregation energies, against 4 estimated from annealed surfaces (Y in ZrO2 and Al2O3, Ca in MgO and Mg in Al2O3): 143% off on average (our mark is 50%), and 3 are too large in size; 4 of 4 have the right sign. This missed our marks. Their trends across dopants, and the solution energies, are unchecked. A search with twice the effort, from another seed, found a lower form, by over 0.05 eV a cell, in 3 of 35 of the dopants' depths that keep their phase. The largest gain was 1.05 eV a cell, or 70% of their mean solution energy."], "members": [{"member": "HfO2", "note": "Its record lists doubts. Its top is the polarisation's negative face.", "r²SCAN+rVV10": -2.459, "r²SCAN": -2.419, "PBEsol": -2.171, "LDA": -2.211, "one-shot HSE06": -2.408}, {"member": "ZrO2", "note": "Its top is the polarisation's negative face.", "r²SCAN+rVV10": -2.09, "r²SCAN": -2.069, "PBEsol": -1.896, "LDA": -1.938, "one-shot HSE06": -2.08}, {"member": "Hf0.5Zr0.5O2", "note": "Its top is the polarisation's negative face.", "r²SCAN+rVV10": -2.329, "r²SCAN": -2.291, "PBEsol": -2.073, "LDA": -2.139, "one-shot HSE06": -2.262}], "agreement": {"margin": 0.03, "all methods": {"on_each_member's_sign": {"agree": 3, "disagree": 0}, "on_each_pair's_order": {"agree": 3, "disagree": 0}}, "r²SCAN against r²SCAN+rVV10": {"on_each_member's_sign": {"agree": 3, "disagree": 0}, "on_each_pair's_order": {"agree": 3, "disagree": 0}, "mean_difference": 0.033, "mean_absolute_difference_as_percent_of_the_mean_size": 1.4, "mean_absolute_difference_in_changes_between_members_as_percent_of_their_mean_size": 5.1}, "PBEsol against r²SCAN+rVV10": {"on_each_member's_sign": {"agree": 3, "disagree": 0}, "on_each_pair's_order": {"agree": 3, "disagree": 0}, "mean_difference": 0.246, "mean_absolute_difference_as_percent_of_the_mean_size": 10.7, "mean_absolute_difference_in_changes_between_members_as_percent_of_their_mean_size": 25.5}, "LDA against r²SCAN+rVV10": {"on_each_member's_sign": {"agree": 3, "disagree": 0}, "on_each_pair's_order": {"agree": 3, "disagree": 0}, "mean_difference": 0.197, "mean_absolute_difference_as_percent_of_the_mean_size": 8.6, "mean_absolute_difference_in_changes_between_members_as_percent_of_their_mean_size": 26.0}, "one-shot HSE06 against r²SCAN+rVV10": {"on_each_member's_sign": {"agree": 3, "disagree": 0}, "on_each_pair's_order": {"agree": 3, "disagree": 0}, "mean_difference": 0.0427, "mean_absolute_difference_as_percent_of_the_mean_size": 1.9, "mean_absolute_difference_in_changes_between_members_as_percent_of_their_mean_size": 15.4}}}, {"quantity": "the segregation energy from the middle to the bottom layer, in eV for each atom of the first-named dopant", "methods_and_checks": ["Single points, in VASP unless another code is named, on r²SCAN+rVV10 structures that the learned potential PET-MAD searched, at 0 K with static nuclei. One-shot HSE06 is HSE06's energy and levels on r²SCAN+rVV10's orbitals, without self-consistency. Each member is in the lowest form that was found to keep its phase and its dopants' depth, and their sites in those needn't be alike. r²SCAN+rVV10's segregation energies, against 4 estimated from annealed surfaces (Y in ZrO2 and Al2O3, Ca in MgO and Mg in Al2O3): 143% off on average (our mark is 50%), and 3 are too large in size; 4 of 4 have the right sign. This missed our marks. Their trends across dopants, and the solution energies, are unchecked. A search with twice the effort, from another seed, found a lower form, by over 0.05 eV a cell, in 3 of 35 of the dopants' depths that keep their phase. The largest gain was 1.05 eV a cell, or 70% of their mean solution energy."], "members": [{"member": "HfO2", "note": "Its record lists doubts. Its top is the polarisation's negative face.", "r²SCAN+rVV10": -2.85, "r²SCAN": -2.831, "PBEsol": -2.626, "LDA": -2.74, "one-shot HSE06": -2.89}, {"member": "ZrO2", "note": "Its top is the polarisation's negative face.", "r²SCAN+rVV10": -2.397, "r²SCAN": -2.396, "PBEsol": -2.3, "LDA": -2.404, "one-shot HSE06": -2.573}, {"member": "Hf0.5Zr0.5O2", "note": "Its top is the polarisation's negative face.", "r²SCAN+rVV10": -2.604, "r²SCAN": -2.587, "PBEsol": -2.439, "LDA": -2.563, "one-shot HSE06": -2.7}], "agreement": {"margin": 0.03, "all methods": {"on_each_member's_sign": {"agree": 3, "disagree": 0}, "on_each_pair's_order": {"agree": 3, "disagree": 0}}, "r²SCAN against r²SCAN+rVV10": {"on_each_member's_sign": {"agree": 3, "disagree": 0}, "on_each_pair's_order": {"agree": 3, "disagree": 0}, "mean_difference": 0.0123, "mean_absolute_difference_as_percent_of_the_mean_size": 0.5, "mean_absolute_difference_in_changes_between_members_as_percent_of_their_mean_size": 4.0}, "PBEsol against r²SCAN+rVV10": {"on_each_member's_sign": {"agree": 3, "disagree": 0}, "on_each_pair's_order": {"agree": 3, "disagree": 0}, "mean_difference": 0.162, "mean_absolute_difference_as_percent_of_the_mean_size": 6.2, "mean_absolute_difference_in_changes_between_members_as_percent_of_their_mean_size": 28.0}, "LDA against r²SCAN+rVV10": {"on_each_member's_sign": {"agree": 3, "disagree": 0}, "on_each_pair's_order": {"agree": 3, "disagree": 0}, "mean_difference": 0.048, "mean_absolute_difference_as_percent_of_the_mean_size": 2.0, "mean_absolute_difference_in_changes_between_members_as_percent_of_their_mean_size": 25.8}, "one-shot HSE06 against r²SCAN+rVV10": {"on_each_member's_sign": {"agree": 3, "disagree": 0}, "on_each_pair's_order": {"agree": 3, "disagree": 0}, "mean_difference": -0.104, "mean_absolute_difference_as_percent_of_the_mean_size": 4.0, "mean_absolute_difference_in_changes_between_members_as_percent_of_their_mean_size": 30.0}}}, {"quantity": "the solution energy in the middle, against the dopants' and the host's own compounds and free H2O at 0 K, in eV for each atom of the first-named dopant", "methods_and_checks": ["Single points, in VASP unless another code is named, on r²SCAN+rVV10 structures that the learned potential PET-MAD searched, at 0 K with static nuclei. One-shot HSE06 is HSE06's energy and levels on r²SCAN+rVV10's orbitals, without self-consistency. Each member is in the lowest form that was found to keep its phase and its dopants' depth, and their sites in those needn't be alike. r²SCAN+rVV10's segregation energies, against 4 estimated from annealed surfaces (Y in ZrO2 and Al2O3, Ca in MgO and Mg in Al2O3): 143% off on average (our mark is 50%), and 3 are too large in size; 4 of 4 have the right sign. This missed our marks. Their trends across dopants, and the solution energies, are unchecked. A search with twice the effort, from another seed, found a lower form, by over 0.05 eV a cell, in 3 of 35 of the dopants' depths that keep their phase. The largest gain was 1.05 eV a cell, or 70% of their mean solution energy."], "members": [{"member": "HfO2", "note": "Its record lists doubts. Its top is the polarisation's negative face.", "r²SCAN+rVV10": 0.565, "r²SCAN": 0.632, "PBEsol": 0.469, "LDA": 0.187, "one-shot HSE06": 0.664}, {"member": "ZrO2", "note": "Its top is the polarisation's negative face.", "r²SCAN+rVV10": 0.318, "r²SCAN": 0.382, "PBEsol": 0.252, "LDA": 0.001, "one-shot HSE06": 0.439}, {"member": "Hf0.5Zr0.5O2", "note": "Its top is the polarisation's negative face.", "r²SCAN+rVV10": 0.408, "r²SCAN": 0.475, "PBEsol": 0.326, "LDA": 0.06, "one-shot HSE06": 0.521}], "agreement": {"margin": 0.03, "all methods": {"on_each_member's_sign": {"agree": 2, "disagree": 0, "too_close_to_tell": 1}, "on_each_pair's_order": {"agree": 3, "disagree": 0}}, "r²SCAN against r²SCAN+rVV10": {"on_each_member's_sign": {"agree": 3, "disagree": 0}, "on_each_pair's_order": {"agree": 3, "disagree": 0}, "mean_difference": 0.066, "mean_absolute_difference_as_percent_of_the_mean_size": 15.3, "mean_absolute_difference_in_changes_between_members_as_percent_of_their_mean_size": 1.2}, "PBEsol against r²SCAN+rVV10": {"on_each_member's_sign": {"agree": 3, "disagree": 0}, "on_each_pair's_order": {"agree": 3, "disagree": 0}, "mean_difference": -0.0813, "mean_absolute_difference_as_percent_of_the_mean_size": 18.9, "mean_absolute_difference_in_changes_between_members_as_percent_of_their_mean_size": 12.1}, "LDA against r²SCAN+rVV10": {"on_each_member's_sign": {"agree": 2, "disagree": 0, "too_close_to_tell": 1}, "on_each_pair's_order": {"agree": 3, "disagree": 0}, "mean_difference": -0.348, "mean_absolute_difference_as_percent_of_the_mean_size": 80.8, "mean_absolute_difference_in_changes_between_members_as_percent_of_their_mean_size": 24.7}, "one-shot HSE06 against r²SCAN+rVV10": {"on_each_member's_sign": {"agree": 3, "disagree": 0}, "on_each_pair's_order": {"agree": 3, "disagree": 0}, "mean_difference": 0.111, "mean_absolute_difference_as_percent_of_the_mean_size": 25.8, "mean_absolute_difference_in_changes_between_members_as_percent_of_their_mean_size": 8.9}}}, {"quantity": "the solution energy in the top layer, against the dopants' and the host's own compounds and free H2O at 0 K, in eV for each atom of the first-named dopant", "methods_and_checks": ["Single points, in VASP unless another code is named, on r²SCAN+rVV10 structures that the learned potential PET-MAD searched, at 0 K with static nuclei. One-shot HSE06 is HSE06's energy and levels on r²SCAN+rVV10's orbitals, without self-consistency. Each member is in the lowest form that was found to keep its phase and its dopants' depth, and their sites in those needn't be alike. r²SCAN+rVV10's segregation energies, against 4 estimated from annealed surfaces (Y in ZrO2 and Al2O3, Ca in MgO and Mg in Al2O3): 143% off on average (our mark is 50%), and 3 are too large in size; 4 of 4 have the right sign. This missed our marks. Their trends across dopants, and the solution energies, are unchecked. A search with twice the effort, from another seed, found a lower form, by over 0.05 eV a cell, in 3 of 35 of the dopants' depths that keep their phase. The largest gain was 1.05 eV a cell, or 70% of their mean solution energy."], "members": [{"member": "HfO2", "note": "Its record lists doubts. Its top is the polarisation's negative face.", "r²SCAN+rVV10": -1.893, "r²SCAN": -1.787, "PBEsol": -1.702, "LDA": -2.024, "one-shot HSE06": -1.744}, {"member": "ZrO2", "note": "Its top is the polarisation's negative face.", "r²SCAN+rVV10": -1.772, "r²SCAN": -1.687, "PBEsol": -1.644, "LDA": -1.937, "one-shot HSE06": -1.641}, {"member": "Hf0.5Zr0.5O2", "note": "Its top is the polarisation's negative face.", "r²SCAN+rVV10": -1.921, "r²SCAN": -1.817, "PBEsol": -1.747, "LDA": -2.08, "one-shot HSE06": -1.742}], "agreement": {"margin": 0.03, "all methods": {"on_each_member's_sign": {"agree": 3, "disagree": 0}, "on_each_pair's_order": {"agree": 2, "disagree": 0, "too_close_to_tell": 1}}, "r²SCAN against r²SCAN+rVV10": {"on_each_member's_sign": {"agree": 3, "disagree": 0}, "on_each_pair's_order": {"agree": 2, "disagree": 0, "too_close_to_tell": 1}, "mean_difference": 0.0983, "mean_absolute_difference_as_percent_of_the_mean_size": 5.3, "mean_absolute_difference_in_changes_between_members_as_percent_of_their_mean_size": 14.1}, "PBEsol against r²SCAN+rVV10": {"on_each_member's_sign": {"agree": 3, "disagree": 0}, "on_each_pair's_order": {"agree": 2, "disagree": 0, "too_close_to_tell": 1}, "mean_difference": 0.164, "mean_absolute_difference_as_percent_of_the_mean_size": 8.8, "mean_absolute_difference_in_changes_between_members_as_percent_of_their_mean_size": 42.3}, "LDA against r²SCAN+rVV10": {"on_each_member's_sign": {"agree": 3, "disagree": 0}, "on_each_pair's_order": {"agree": 2, "disagree": 0, "too_close_to_tell": 1}, "mean_difference": -0.152, "mean_absolute_difference_as_percent_of_the_mean_size": 8.1, "mean_absolute_difference_in_changes_between_members_as_percent_of_their_mean_size": 22.8}, "one-shot HSE06 against r²SCAN+rVV10": {"on_each_member's_sign": {"agree": 3, "disagree": 0}, "on_each_pair's_order": {"agree": 2, "disagree": 0, "too_close_to_tell": 1}, "mean_difference": 0.153, "mean_absolute_difference_as_percent_of_the_mean_size": 8.2, "mean_absolute_difference_in_changes_between_members_as_percent_of_their_mean_size": 32.2}}}, {"quantity": "the change in the top's vacuum level over the bottom's, with the dopants in the top layer, in eV", "methods_and_checks": ["Single points, in VASP unless another code is named, on r²SCAN+rVV10 structures that the learned potential PET-MAD searched, at 0 K with static nuclei. One-shot HSE06 is HSE06's energy and levels on r²SCAN+rVV10's orbitals, without self-consistency. Each member is in the lowest form that was found to keep its phase and its dopants' depth, and their sites in those needn't be alike. It hasn't been checked against measurements. A search with twice the effort, from another seed, found a lower form, by over 0.05 eV a cell, in 3 of 35 of the dopants' depths that keep their phase. The largest gain was 1.05 eV a cell, or 70% of their mean solution energy. With hydrogen on the faces, the levels depend on which of several nearly tied arrangements is lowest. In 33 of our first 94 watered films with several forms, those within 0.1 eV of each other differed by over 0.5 eV in the vacuum's step, and by up to 1.9 eV, or 30% of an ionisation energy. A doped film often has several nearly tied forms, and which is lowest can change the vacuum's step by 1 eV, or as much as its whole size."], "members": [{"member": "HfO2", "note": "Its record lists doubts. Its top is the polarisation's negative face.", "r²SCAN+rVV10": -0.93, "r²SCAN": -0.92, "PBEsol": -0.9, "LDA": -0.93}, {"member": "ZrO2", "note": "Its top is the polarisation's negative face.", "r²SCAN+rVV10": -1.0, "r²SCAN": -0.99, "PBEsol": -0.96, "LDA": -0.97}, {"member": "Hf0.5Zr0.5O2", "note": "Its top is the polarisation's negative face.", "r²SCAN+rVV10": -1.01, "r²SCAN": -1.01, "PBEsol": -0.97, "LDA": -0.98}], "agreement": {"margin": 0.05, "all methods": {"on_each_member's_sign": {"agree": 3, "disagree": 0}, "on_each_pair's_order": {"agree": 0, "disagree": 0, "too_close_to_tell": 3}}, "r²SCAN against r²SCAN+rVV10": {"on_each_member's_sign": {"agree": 3, "disagree": 0}, "on_each_pair's_order": {"agree": 2, "disagree": 0, "too_close_to_tell": 1}, "mean_difference": 0.00667, "mean_absolute_difference_as_percent_of_the_mean_size": 0.7, "mean_absolute_difference_in_changes_between_members_as_percent_of_their_mean_size": 12.5}, "PBEsol against r²SCAN+rVV10": {"on_each_member's_sign": {"agree": 3, "disagree": 0}, "on_each_pair's_order": {"agree": 2, "disagree": 0, "too_close_to_tell": 1}, "mean_difference": 0.0367, "mean_absolute_difference_as_percent_of_the_mean_size": 3.7, "mean_absolute_difference_in_changes_between_members_as_percent_of_their_mean_size": 12.5}, "LDA against r²SCAN+rVV10": {"on_each_member's_sign": {"agree": 3, "disagree": 0}, "on_each_pair's_order": {"agree": 0, "disagree": 0, "too_close_to_tell": 3}, "mean_difference": 0.02, "mean_absolute_difference_as_percent_of_the_mean_size": 2.0, "mean_absolute_difference_in_changes_between_members_as_percent_of_their_mean_size": 37.5}}}]}